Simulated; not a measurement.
{"formula": "Ti3Nb", "space_group": "P6_3/mmc", "property": "relaxed structure and formation energy", "method": {"name": "r²SCAN", "program": "dft", "known_error": "On alloys and other crystals with few anions or none in our tests, it missed measured formation enthalpies by 0.05 eV per atom and volumes by 1.5% on average. Its competing phases and elements may have used any of our builds. Put on one zero, their energies agreed within 0.13 meV per atom in nine of ten, but about one magnetic run in fifty ended in another state."}, "notes": ["A learned potential took the relaxation's first steps, and DFT finished it. No distortion of lower symmetry was looked for, except any that an order of spins or orbitals brings, so the crystal may be unstable against one.", "The hull is built from a list of measured and predicted phases of these elements, in the same method. Most of those were relaxed by a learned potential and then loosely by DFT, which in a few left the potential's cell as it was.", "In our tests the cohesive energies of 22 transition metals missed by 0.4 eV per atom on average, and a compound carries its elements' errors in proportion.", "The states at the Fermi level are averaged over about 0.1 eV.", "The formation energy is relative to ω-Ti (lower in r²SCAN than its usual form) and bcc Nb.", "The relaxed crystal is itself among the listed phases, one from the Materials Project."], "structure": {"cell": {"a": 5.835, "c": 4.76}, "sites": [["Ti", "6h", 0.8338, 0.6676, 0.25], ["Nb", "2c", "1/3", "2/3", 0.25]], "relaxed_in": "r²SCAN", "before_relaxation": {"source": "a calculated one from the Open Quantum Materials Database", "space_group": "P6_3/mmc", "cell": {"a": 5.819, "c": 4.761}, "sites": [["Ti", "6h", 0.8342, 0.6684, 0.25], ["Nb", "2c", "1/3", "2/3", 0.25]]}}, "values": {"formation_energy_eV_per_atom": 0.094, "energy_above_hull_meV_per_atom": 94, "cohesive_energy_eV_per_atom": 5.03, "band_gap_eV": 0.0, "states_at_fermi_level_per_eV_per_atom": 1.66, "unenhanced_sommerfeld_coefficient_mJ_per_K2_per_mol_of_atoms": 3.91, "density_g_per_cm3": 5.6, "volume_Å3_per_atom": 17.54, "magnetic_order": "none", "dimensions_of_bonding": 3, "is_polar": false, "nearest_neighbours_Å": {"Ti–Ti": 2.91, "Ti–Nb": 2.92}, "neighbours": {"Ti": "8 Ti (6 at 2.91 and 2 at 2.93 Å) and 4 Nb at 2.92 Å [anticuboctahedron]", "Nb": "12 Ti at 2.92 Å [anticuboctahedron]"}, "lowest_mixture_of_other_formulas": [{"formula": "Ti", "share_of_atoms": 0.75}, {"formula": "Nb", "share_of_atoms": 0.25}], "energy_above_that_mixture_meV_per_atom": 94}, "measured": ["Measured on Ti0.75Nb0.25 (alloy): Sommerfeld coefficient 8.4 mJ/(K²·mol of atoms) (low-temperature specific heat).", "Measured on Ti0.75Nb0.25 (alloy): Sommerfeld coefficient 8.45 mJ/(K²·mol of atoms) (low-temperature specific heat).", "Measured on Ti75Nb25 (phase not stated): band gap 0 eV (a metal, no gap)."], "notes_on_the_results": {"notes": ["Another structure of this formula, one from the Materials Project in space group Amm2, lies 26 meV per atom below the crystal. That structure has a formation energy of 0.069 eV per atom and 17.5 Å³ per atom, and is listed with 4 atoms in its primitive cell. On its own mesh of k-points, that structure's gap is zero in r²SCAN.", "No lower state came from starting with parallel or opposed spins. The first, coarse run had moments, which died in the relaxation."]}, "run_times": {"relaxation_and_ground_state": ["The learned potential PET-MAD, first guess at the structure, which DFT may not use (8 atoms): 13 s on 4 vCPUs (AMD EPYC).", "r²SCAN single point, 15 runs (8 atoms): from 10 s (384 k-points, light settings) to 71 s (392 k-points, spin-polarised, light settings) on 4 vCPUs, summing to 7.9 min.", "r²SCAN single point, 2 runs (16 atoms, 192 k-points, spin-polarised, light settings): 40 to 50 s each on 16 vCPUs (Intel Xeon).", "r²SCAN relaxation, 2 runs (8 atoms, 392 k-points, spin-polarised, 4 steps): 19 to 25 s each on 16 vCPUs (Intel Xeon).", "r²SCAN single point with band energies (8 atoms, 392 k-points, bands at 148 k-points): 27 s on 4 vCPUs (Intel Xeon).", "Together these used 70 vCPU-minutes."]}}